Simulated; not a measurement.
{"series": "Ions by the loss of O2CH from M(NMe2)3(O2CH), in the gas", "what_changes": "the central atom, M", "about": "These values are gathered from the members' own records, and the series may have further members that aren't given here. A pair of members is compared in the methods that have both. The methods disagree on it if two put it in opposite orders, each by more than any stated margin, and it's otherwise too close to tell if one is within that margin. Signs are counted likewise. A percentage is null where the mean size is within the margin. Agreement between methods doesn't show that they're right.", "quantities": [{"quantity": "the threshold at 0 K of dissociative attachment, with the electron on what is lost, in eV", "methods_and_checks": ["A threshold is the least energy that an electron has to bring for the parts at rest, with no barrier or resonance calculated, and a negative one means that the step gives out energy. Single points in PySCF, in a triple-zeta basis with diffuse functions (quadruple zeta for CCSD(T)), on ωB97X-D3(BJ) structures, with a shared spin–orbit shift and, unless the value is vertical, zero-point energy. A member may never have been made. Each ion has the lowest form that any start reached. Other isomers weren't searched for, and may lie lower. Thresholds of attachment aren't checked against measurements."], "members": [{"member": "e⁻ + Ti(NMe2)3(O2CH) → Ti(NMe2)3 + O2CH⁻", "ωB97M-V": 1.44, "PBE0-D3(BJ)": 1.45, "r²SCAN-D4": 1.7, "B2GP-PLYP-D3(BJ)": 1.82}, {"member": "e⁻ + Zr(NMe2)3(O2CH) → Zr(NMe2)3 + O2CH⁻", "ωB97M-V": 2.28, "PBE0-D3(BJ)": 2.12, "r²SCAN-D4": 2.13, "B2GP-PLYP-D3(BJ)": 2.32}, {"member": "e⁻ + Hf(NMe2)3(O2CH) → Hf(NMe2)3 + O2CH⁻", "ωB97M-V": 2.55, "PBE0-D3(BJ)": 2.35, "r²SCAN-D4": 2.39, "B2GP-PLYP-D3(BJ)": 2.55}], "agreement": {"margin": 0.05, "all methods": {"on_each_member's_sign": {"agree": 3, "disagree": 0}, "on_each_pair's_order": {"agree": 3, "disagree": 0}}, "PBE0-D3(BJ) against ωB97M-V": {"on_each_member's_sign": {"agree": 3, "disagree": 0}, "on_each_pair's_order": {"agree": 3, "disagree": 0}, "mean_difference": -0.117, "mean_absolute_difference_as_percent_of_the_mean_size": 5.9, "mean_absolute_difference_in_changes_between_members_as_percent_of_their_mean_size": 18.9}, "r²SCAN-D4 against ωB97M-V": {"on_each_member's_sign": {"agree": 3, "disagree": 0}, "on_each_pair's_order": {"agree": 3, "disagree": 0}, "mean_difference": -0.0167, "mean_absolute_difference_as_percent_of_the_mean_size": 9.1, "mean_absolute_difference_in_changes_between_members_as_percent_of_their_mean_size": 37.8}, "B2GP-PLYP-D3(BJ) against ωB97M-V": {"on_each_member's_sign": {"agree": 3, "disagree": 0}, "on_each_pair's_order": {"agree": 3, "disagree": 0}, "mean_difference": 0.14, "mean_absolute_difference_as_percent_of_the_mean_size": 6.7, "mean_absolute_difference_in_changes_between_members_as_percent_of_their_mean_size": 34.2}}}, {"quantity": "the threshold at 0 K of dissociative ionisation, in eV", "methods_and_checks": ["A threshold is the least energy that an electron has to bring for the parts at rest, with no barrier or resonance calculated, and a negative one means that the step gives out energy. Single points in PySCF, in a triple-zeta basis with diffuse functions (quadruple zeta for CCSD(T)), on ωB97X-D3(BJ) structures, with a shared spin–orbit shift and, unless the value is vertical, zero-point energy. A member may never have been made. Each ion has the lowest form that any start reached. Other isomers weren't searched for, and may lie lower. The check that follows covers only the members that are marked as within it. On 16 measured thresholds of dissociative ionisation (of halomethanes, three hydrides and three carbonyls), ωB97M-V is off by a mean of 0.25 eV (2.1%), which passes the limit of 3% that was set beforehand, as do its trends."], "members": [{"member": "e⁻ + Ti(NMe2)3(O2CH) → Ti(NMe2)3⁺ + O2CH + 2 e⁻", "ωB97M-V": 10.69, "PBE0-D3(BJ)": 10.39, "r²SCAN-D4": 10.3, "B2GP-PLYP-D3(BJ)": 10.72}, {"member": "e⁻ + Zr(NMe2)3(O2CH) → Zr(NMe2)3⁺ + O2CH + 2 e⁻", "ωB97M-V": 10.95, "PBE0-D3(BJ)": 10.6, "r²SCAN-D4": 10.49, "B2GP-PLYP-D3(BJ)": 11.0}, {"member": "e⁻ + Hf(NMe2)3(O2CH) → Hf(NMe2)3⁺ + O2CH + 2 e⁻", "ωB97M-V": 11.28, "PBE0-D3(BJ)": 10.92, "r²SCAN-D4": 10.85, "B2GP-PLYP-D3(BJ)": 11.33}], "agreement": {"margin": 0.05, "all methods": {"on_each_member's_sign": {"agree": 3, "disagree": 0}, "on_each_pair's_order": {"agree": 3, "disagree": 0}}, "PBE0-D3(BJ) against ωB97M-V": {"on_each_member's_sign": {"agree": 3, "disagree": 0}, "on_each_pair's_order": {"agree": 3, "disagree": 0}, "mean_difference": -0.337, "mean_absolute_difference_as_percent_of_the_mean_size": 3.1, "mean_absolute_difference_in_changes_between_members_as_percent_of_their_mean_size": 10.2}, "r²SCAN-D4 against ωB97M-V": {"on_each_member's_sign": {"agree": 3, "disagree": 0}, "on_each_pair's_order": {"agree": 3, "disagree": 0}, "mean_difference": -0.427, "mean_absolute_difference_as_percent_of_the_mean_size": 3.9, "mean_absolute_difference_in_changes_between_members_as_percent_of_their_mean_size": 11.9}, "B2GP-PLYP-D3(BJ) against ωB97M-V": {"on_each_member's_sign": {"agree": 3, "disagree": 0}, "on_each_pair's_order": {"agree": 3, "disagree": 0}, "mean_difference": 0.0433, "mean_absolute_difference_as_percent_of_the_mean_size": 0.4, "mean_absolute_difference_in_changes_between_members_as_percent_of_their_mean_size": 3.4}}}, {"quantity": "the threshold at 0 K of dissociative attachment, with the electron on what remains, in eV", "methods_and_checks": ["A threshold is the least energy that an electron has to bring for the parts at rest, with no barrier or resonance calculated, and a negative one means that the step gives out energy. Single points in PySCF, in a triple-zeta basis with diffuse functions (quadruple zeta for CCSD(T)), on ωB97X-D3(BJ) structures, with a shared spin–orbit shift and, unless the value is vertical, zero-point energy. A member may never have been made. Each ion has the lowest form that any start reached. Other isomers weren't searched for, and may lie lower. Thresholds of attachment aren't checked against measurements."], "members": [{"member": "e⁻ + Ti(NMe2)3(O2CH) → Ti(NMe2)3⁻ + O2CH", "note": "The singlet of Ti(NMe2)3⁻ lies too close to its triplet to be sure of its spin.", "ωB97M-V": 4.9, "PBE0-D3(BJ)": 4.71, "r²SCAN-D4": 4.89, "B2GP-PLYP-D3(BJ)": 5.47}, {"member": "e⁻ + Zr(NMe2)3(O2CH) → Zr(NMe2)3⁻ + O2CH", "ωB97M-V": 5.7, "PBE0-D3(BJ)": 5.38, "r²SCAN-D4": 5.27, "B2GP-PLYP-D3(BJ)": 5.72}, {"member": "e⁻ + Hf(NMe2)3(O2CH) → Hf(NMe2)3⁻ + O2CH", "ωB97M-V": 5.94, "PBE0-D3(BJ)": 5.58, "r²SCAN-D4": 5.52, "B2GP-PLYP-D3(BJ)": 5.95}], "agreement": {"margin": 0.05, "all methods": {"on_each_member's_sign": {"agree": 3, "disagree": 0}, "on_each_pair's_order": {"agree": 3, "disagree": 0}}, "PBE0-D3(BJ) against ωB97M-V": {"on_each_member's_sign": {"agree": 3, "disagree": 0}, "on_each_pair's_order": {"agree": 3, "disagree": 0}, "mean_difference": -0.29, "mean_absolute_difference_as_percent_of_the_mean_size": 5.3, "mean_absolute_difference_in_changes_between_members_as_percent_of_their_mean_size": 16.3}, "r²SCAN-D4 against ωB97M-V": {"on_each_member's_sign": {"agree": 3, "disagree": 0}, "on_each_pair's_order": {"agree": 3, "disagree": 0}, "mean_difference": -0.287, "mean_absolute_difference_as_percent_of_the_mean_size": 5.2, "mean_absolute_difference_in_changes_between_members_as_percent_of_their_mean_size": 40.4}, "B2GP-PLYP-D3(BJ) against ωB97M-V": {"on_each_member's_sign": {"agree": 3, "disagree": 0}, "on_each_pair's_order": {"agree": 3, "disagree": 0}, "mean_difference": 0.2, "mean_absolute_difference_as_percent_of_the_mean_size": 3.6, "mean_absolute_difference_in_changes_between_members_as_percent_of_their_mean_size": 53.8}}}]}